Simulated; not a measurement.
{"formula": "Ag2TaSe4", "space_group": "P-42m", "property": "electric field gradients and quadrupole couplings", "method": {"name": "r²SCAN+rVV10", "program": "dft", "known_error": "In our tests on 74 crystals, 83 quadrupole couplings of various elements lay typically 10% from the measured ones, and within 25% four times in five, though small ones can be far off."}, "notes": ["The gradients are for atoms at rest. Vzz is the tensor's principal value of largest size. A coupling is the size of eQVzz/h, for the isotope's tabulated quadrupole moment Q (Stone, IAEA, INDC(NDS)-0833, 2021).", "Spin–orbit coupling is left out, which can move the gradients at and beside Ta. In our tests it moved some heavy elements' by next to nothing, and Bi's in Bi₂Se₃ by over half."], "caution": "Some of these results are doubtful; see the notes after them.", "values": {"sites": {"Ag": {"Vzz_1e21_V_per_m2": -4.7, "asymmetry": 0.27}, "Ta": {"Vzz_1e21_V_per_m2": -4.96, "asymmetry": 0.0, "Vzz_axis": "along c", "isotope": "181Ta", "quadrupole_coupling_size_MHz": 380, "highest_NQR_line_MHz": 81.4}, "Se": {"Vzz_1e21_V_per_m2": -14.2, "asymmetry": 0.62}}}, "structure": {"cell": {"a": 6.078, "c": 5.363}, "sites": [["Ag", "2e", 0.5, 0, 0], ["Ta", "1a", 0, 0, 0], ["Se", "4n", 0.225, 0.225, 0.273]], "relaxed_in": "r²SCAN+rVV10", "starting_structure": "a calculated one from the Alexandria database"}, "ground_state": {"method": "r²SCAN+rVV10", "program": "dft", "energy_above_hull_meV_per_atom": 121, "magnetic_order": "none"}, "notes_on_the_results": {"notes": ["By Löwdin's projections, Ta's d orbitals hold 3.85 electrons, and dxy + dx²−y² − (dxz + dyz)/2 − dz² is −0.02, with z along the axis of Vzz. These counts move charge from anions to cations, so they compare only between sites with like neighbours, and to about 0.03 electron. A positive imbalance makes Vzz more positive, but uneven p orbitals, which aren't counted, often outweigh it.", "At Ag and Se, a coarser mesh of k-points may change the gradient by up to a quarter, or by 0.04 × 10²¹ V/m² where it is small."]}, "run_times": {"this_property": ["r²SCAN+rVV10 single point with electric field gradients, 2 runs (7 atoms): 17 s (972 k-points) and 26 s (1,960 k-points) on 16 vCPUs (Intel Xeon).", "r²SCAN+rVV10 single point (7 atoms, 432 k-points): 48 s on 4 vCPUs (Intel Xeon).", "Together these used 15 vCPU-minutes."]}}